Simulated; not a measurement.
{"formula": "Sr2GaNbO6", "space_group": "I4/m", "property": "point defect", "of": {"defect": "Sr vacancy"}, "method": {"name": "HSE06 supercell at one k-point, with the atoms held where r²SCAN left them after a search in PBEsol, and corrected for its size", "program": "VASP 6.6.1, with our DFT code for the band gap and the permittivities, and pydefect 0.10.1 for the correction", "known_error": "This sort of defect wasn't checked systematically, but donors' levels deeper than 0.1 eV were 0.3 eV from measured ones on average, and anion vacancies' 0.5 eV; it binds localised holes less deeply than our study in r²SCAN, by up to 2 eV in the widest gaps."}, "notes": ["Charges from +2 to −2 were calculated, in a supercell of 60 atoms whose images lie 9.6 Å apart. There, at one mean-value k-point, away from Γ, VASP relaxed 38 defect structures with PBEsol, and then, with r²SCAN, the best at each charge that the defect held. A relaxation stops, often at its first step in the second functional, once it is predicted to gain under 4 meV more in the first or 8 meV in the second, and that gain is counted. One that runs out of steps may have up to 50 meV left. The size correction (after Kumagai and Oba) uses a static permittivity of 28 to 31 by axis.", "Only the nearest neighbours are listed, so longer bonds may be left out.", "In such a compound of Nb, HSE06's gap may be too wide as well as too narrow, and the levels' depths err with it.", "The remaining notes are on the crystal's structure and ground state.", "In a wide-gap oxide of Ti, V, Nb, Ta, Mo or W, the gap in r²SCAN is typically 0 to 15% below the measured edge of absorption, by our tests."], "caution": "Some of these results are doubtful; see the notes after them.", "values": {"host_band_gap_eV": 4.96, "stable_charges": null, "transition_levels": [{"charges": "+2/0", "above_valence_band_eV": null, "below_conduction_band_eV": null}, {"charges": "0/-2", "above_valence_band_eV": 0.76, "below_conduction_band_eV": 4.2}]}, "structure": {"cell": {"a": 5.562, "c": 7.929}, "sites": [["Sr", "4d", 0, 0.5, 0.25], ["Ga", "2a", 0, 0, 0], ["Nb", "2b", 0, 0, 0.5], ["O", "4e", 0, 0, 0.2501], ["O", "8h", 0.2218, 0.2779, 0]], "relaxed_in": "r²SCAN", "starting_structure": "a calculated one from the Materials Cloud three-dimensional crystals database, as copied in the data set Massive Atomic Diversity"}, "ground_state": {"method": "r²SCAN", "program": "our DFT code", "energy_above_hull_meV_per_atom": 0, "magnetic_order": "none"}, "notes_on_the_results": {"notes": ["VASP then ran HSE06 on four of the defect's structures and on the perfect cell, with the atoms held. Those are the states that were stable in r²SCAN or might become so, and the hybrid hasn't tested any other charge. The valence-band top is the perfect cell's highest level, moved by r²SCAN's step from its k-point to the true top, and the gap of 5.0 eV is HSE06's by our DFT code.", "As the Fermi level rises through the gap, the defect's charge seems to go from +2 to 0, then −2. (+2/0) isn't settled: at a charge of +1, its electron might trap itself in so polar a crystal, and no distortion that would trap it was calculated. Whatever that state's energy, the charges +2 and 0 cross 0.65 eV above the valence-band top and 4.31 eV below the conduction-band bottom. The charge of 0 may not be stable at all, since the state at a charge of +1 may lie lower. (0/−2) lies 0.76 eV above the valence-band top and 4.20 eV below the conduction-band bottom. It takes more than one electron at once (negative U), and there the charge −1 lies 0.20 eV higher.", "Counting from the valence-band top, the study from r²SCAN's energies, in the same gap, has (+2/−1) unsettled at 0.58 eV; (−1/−2) at 0.82 eV. That study's energy at a charge of −1 isn't plain r²SCAN's, whose self-interaction tends to spread a carrier. The trapped hole's energy is taken from its orbital, as calculated in the same structure without that carrier.", "At a charge of −2, its 12 nearest O (at first 2.64 to 2.95 Å away) move about 0.1 Å outwards. At a charge of 0, one O atom nearby moves 1.5 Å, and then has 1 O at 1.50 Å. At a charge of +2, one O atom nearby moves 2.2 Å towards the site, and then has 2 O at 1.48 Å.", "At a charge of +2, HSE06 leaves a force of 1.6 eV/Å, net of any in the perfect cell, on an atom, so that state might gain up to some tenths of an eV by relaxing. With self-interaction taken out, the study in r²SCAN traps a hole 0.82 eV from the valence-band top, at a charge of −1. Methods can differ by half an eV or more on such a carrier, even on one structure.", "At a charge of +2 and 0 at least one starting structure didn't settle, or rearranged the whole cell, and is left out. At a charge of 0 or above, the vacancy's holes can bond the anions around it in many ways. So further starting structures brought those anions together, or moved one towards the empty site. The most promising new structures, if any, were also relaxed in r²SCAN, and count where it finds them clearly lower. A still lower one isn't ruled out."]}, "run_times": {"this_property": ["Our DFT code, r²SCAN single point (10 atoms, 4×4×4 k-mesh): 7 s on 4 vCPUs (AMD EPYC).", "Our DFT code, HSE06 single point with band energies (10 atoms, 4×4×4 k-mesh, bands at 4 k-points): 27 s on 16 vCPUs (AMD EPYC).", "Our DFT code, r²SCAN single point with band energies (10 atoms, 6×6×6 k-mesh, bands at 4 k-points): 10 s on 4 vCPUs (AMD EPYC).", "Our DFT code, r²SCAN DFPT Γ-point phonons, permittivity and Born charges with their ground state (10 atoms, 4×4×4 k-mesh, further k-points of its own for the field's response): 14 s on 16 vCPUs (AMD EPYC).", "pydefect, finite-size charge corrections, 39 runs: 1 to 4 s each on 4 vCPUs (AMD EPYC), summing to 93 s.", "Its runs, timed or not, include those on the perfect crystal, and the semilocal search for the defect's structures."]}}